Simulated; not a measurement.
{"material": "amorphous SiO₂/largely crystalline HfO₂ with an oxide layer of 50% Ce and 50% Gd", "family": "dipole layers between amorphous silica and largely crystalline hafnia", "design": {"dopant": "Ce", "codopant": "Gd", "share": 50}, "added_cations_1e14_per_cm2": {"Ce": 3.63, "Gd": 3.63}, "method": "Learned potentials made this structure. NEP89 quenched the two films, and PET-MAD relaxed them, and then, with every mass set to 25 u, melted the middle of the stack at 5000 K, held it at 3200 K for 4.5 ps, cooled it to 1400 K in 9 ps and then to 100 K, and relaxed it. r²SCAN in VASP at 420 eV (PAW, Γ point, dipole correction) then relaxed it for up to 12 steps, towards 0.12 eV/Å. Atoms tagged 0 stayed where the potentials put them, and those tagged 2 moved as one body. A threshold shift is the vacuum step of a blank, which is the same stack with a layer of HfO₂, less this stack's. The learned potential is poor for open 4f shells, so it melted Y in place of Gd, and only the DFT relaxation tells the two apart. There Gd is trivalent, with its 4f electrons held in the core, so their levels are left out of the gap. Our DFT code has no PAW file of Eu, Gd or Yb with 4f in the core, so VASP calculated these cells. The undoped ones are our DFT code's.", "check_against_measurements": "This method missed its check: for six elements, differences between mean shifts were 0.32 V off, where 0.25 was allowed and predicting no change gives 0.44. That supports a large change's direction, and not its size. The other quantities are unchecked. No measured shift was compared for Ce. Measured with Gd alone, in other stacks: about −0.35 V from a cap of unknown dose, though +0.11 V without the gate's silicon overlayer (Caraveo-Frescas et al., Applied Physics Letters, 2012).", "limits": "There is no silicon channel, gate metal or fixed charge, and the layer was put at the interface by hand. The potentials have no explicit long-range electrostatics. PET-MAD's energies favour large dipoles more than r²SCAN's do, so it probably exaggerates differences between layers. The slab's free faces can set its gap. The melt's height is fixed by an assumed volume for each oxide, which the added thickness mostly repeats.", "note": "This is one small glass. Its step scatters from glass to glass by 0.6 to 1.2 V, depending on the layer, so only the mean of many is a prediction. A state's shares are of its weight inside VASP's PAW spheres, and another division would give other shares.", "zero_of_the_shifts": "The blank only adds HfO₂ to HfO₂, which should shift nothing, yet its vacuum step lies 0.26 ± 0.05 V from that of the stack with no layer, for an unknown cause. So the zero of these shifts is unsure by about that much, and those from the blank were mostly more negative than the measured ones.", "threshold_shift_of_all_cells_V": {"mean": -0.372, "standard_error": 0.061, "cells": 125, "mean_from_the_stack_with_no_layer": -0.116}, "r2SCAN": {"vacuum_step_hafnia_less_silica_eV": -0.164, "slab_gap_eV": 0.871, "highest_filled_state_shares": {"O": 0.94, "Si": 0.0, "Hf": 0.04, "Ce": 0.01, "Gd": 0.01}, "lowest_empty_state_shares": {"O": 0.01, "Si": 0.0, "Hf": 0.0, "Ce": 0.99, "Gd": 0.0}, "threshold_shift_V": -0.927, "largest_force_left_eV_per_angstrom": 0.094, "dopants": {"Ce": {"effective_coordination_number": 4.85, "oxygen_bond_angstrom": 2.215, "share_of_its_oxygens_on_Si": 0.1, "share_of_its_oxygens_on_Hf": 0.8}, "Gd": {"effective_coordination_number": 4.77, "oxygen_bond_angstrom": 2.263, "share_of_its_oxygens_on_Si": 0.11, "share_of_its_oxygens_on_Hf": 0.84}}, "Si_O_Si_bridges": 46, "oxygens_on_one_Si": 4, "O_O_bonds": 0}, "structure_from_the_learned_potentials": {"cell_angstrom": [10.5, 10.5, 30.0], "elements": "O O O Si O O Si Si O O O O O O Si O O Si Si O O O Si O O Si Si Si Si O O O Si Si O O O O O O O O O Si O Si O O O O O O Si Si Si O Si O Si O Si O O Si O Si Si O O O O O O O Hf Hf O O O Hf O O O Hf O Hf Hf O O O O Hf O Hf O O Hf O Hf O Hf O O Hf O Hf O O O O O O Hf O O O O Hf Hf Hf O O O O O Hf O Hf O O O Hf Hf Hf O O Hf O Hf O O O O O O Ce O O Gd Ce Gd O Ce Gd O O Gd O O O O O O O Ce O", "tags": "0101010001001100011110011111000000101000011100110011001110000000111100112121111221111222211111112111122221221222211122112221111212112112212211211111111111111111111111", "positions_angstrom": [[1.491, 1.993, 9.022], [1.957, 4.1, 10.413], [9.067, 2.102, 5.516], [5.521, 7.785, 11.82], [9.126, 8.83, 7.674], [2.239, 5.684, 12.405], [10.117, 4.784, 8.398], [3.852, 3.66, 6.685], [1.049, 8.034, 7.741], [5.127, 8.366, 10.346], [8.272, 7.332, 5.674], [5.706, 0.946, 8.243], [7.534, 2.334, 9.721], [0.257, 10.161, 9.383], [5.2, 6.271, 7.3], [8.322, 10.027, 5.479], [3.523, 3.583, 8.245], [0.671, 1.07, 10.11], [1.74, 4.166, 12.041], [0.286, 3.977, 12.707], [9.12, 9.159, 11.873], [2.605, 4.09, 5.773], [10.39, 8.672, 8.676], [1.668, 0.882, 11.437], [9.17, 6.505, 12.086], [8.733, 3.167, 10.452], [7.665, 9.933, 11.75], [7.806, 5.572, 12.331], [1.323, 4.971, 6.148], [8.034, 4.657, 5.87], [4.728, 7.453, 6.294], [4.507, 6.543, 8.747], [7.152, 0.854, 8.994], [3.943, 8.838, 6.59], [2.636, 7.513, 10.299], [4.949, 4.838, 6.595], [9.676, 4.419, 9.902], [9.481, 3.463, 7.694], [6.614, 1.457, 5.797], [8.233, 0.871, 7.775], [0.058, 4.29, 5.408], [7.343, 10.236, 10.148], [2.746, 3.035, 12.638], [3.923, 7.884, 9.387], [1.112, 4.947, 7.776], [1.286, 8.006, 6.128], [9.872, 1.938, 10.773], [3.714, 2.123, 10.4], [4.82, 10.1, 6.163], [6.773, 6.34, 7.561], [7.954, 4.037, 11.639], [10.121, 7.691, 9.935], [9.26, 3.594, 6.077], [5.319, 1.043, 6.653], [2.702, 2.994, 9.474], [6.496, 8.963, 12.387], [3.126, 1.647, 11.857], [9.29, 6.03, 7.759], [9.034, 8.709, 6.049], [0.013, 8.662, 5.4], [8.076, 6.075, 6.677], [2.578, 8.879, 5.74], [1.52, 6.485, 5.651], [8.101, 0.973, 6.152], [6.453, 6.412, 11.826], [2.5, 7.197, 11.891], [9.987, 7.819, 11.552], [1.003, 7.865, 12.233], [3.565, 8.89, 8.169], [4.25, 2.17, 6.257], [4.257, 0.936, 12.719], [7.769, 0.784, 12.617], [6.944, 5.385, 23.894], [5.519, 7.159, 19.888], [4.232, 5.622, 23.994], [4.774, 8.966, 20.191], [3.077, 6.427, 18.279], [4.785, 2.234, 19.374], [4.298, 4.168, 17.914], [4.348, 1.72, 24.033], [8.256, 0.271, 24.036], [0.168, 8.634, 18.425], [8.454, 5.512, 18.352], [9.483, 9.098, 20.133], [5.77, 0.912, 15.59], [7.013, 7.313, 23.207], [1.45, 3.578, 22.424], [5.31, 7.335, 24.426], [0.03, 3.503, 24.013], [6.065, 0.079, 20.6], [9.938, 2.039, 17.603], [1.245, 1.651, 16.606], [0.469, 5.762, 18.893], [10.192, 1.614, 19.848], [8.234, 1.44, 21.595], [6.399, 0.993, 18.027], [9.606, 9.093, 23.829], [2.652, 6.818, 20.98], [1.673, 7.43, 19.287], [5.483, 9.099, 18.236], [6.724, 1.783, 19.851], [8.072, 8.071, 24.6], [8.359, 6.196, 22.062], [9.222, 5.122, 23.587], [5.739, 1.969, 22.6], [2.87, 2.856, 18.936], [2.762, 2.129, 22.951], [4.942, 5.41, 22.179], [0.126, 7.443, 20.803], [2.378, 5.035, 23.43], [3.027, 0.012, 24.193], [8.531, 9.026, 22.118], [6.434, 3.891, 22.445], [6.747, 3.747, 20.558], [3.436, 9.635, 21.831], [8.241, 7.602, 19.779], [10.305, 6.782, 24.073], [4.221, 8.949, 23.663], [5.27, 2.501, 17.108], [10.326, 9.011, 16.408], [4.679, 3.67, 24.508], [5.54, 0.03, 24.153], [8.067, 3.31, 23.492], [8.686, 0.391, 19.258], [5.482, 3.592, 15.301], [9.315, 5.879, 20.195], [1.533, 1.427, 19.106], [9.433, 1.814, 23.37], [3.039, 9.043, 19.103], [0.254, 0.365, 23.98], [2.531, 3.85, 20.629], [10.055, 4.228, 17.856], [6.876, 0.13, 22.527], [7.398, 4.515, 15.767], [7.256, 3.156, 17.288], [2.925, 7.363, 23.889], [1.735, 0.233, 22.46], [9.482, 4.623, 15.948], [1.342, 6.84, 22.682], [5.846, 8.784, 22.26], [0.364, 1.971, 21.864], [0.088, 5.104, 21.974], [0.884, 8.809, 22.796], [1.595, 10.114, 16.5], [2.253, 5.415, 15.248], [6.008, 1.879, 13.807], [0.917, 2.35, 14.875], [0.413, 10.331, 20.827], [4.215, 5.494, 20.027], [8.083, 0.836, 16.742], [0.276, 5.574, 14.47], [4.008, 7.568, 12.504], [3.876, 5.796, 16.301], [7.042, 7.432, 17.994], [3.354, 1.655, 17.039], [7.969, 2.498, 14.697], [9.792, 1.88, 13.642], [9.637, 3.571, 19.796], [1.517, 3.584, 17.537], [6.281, 6.017, 16.465], [10.497, 7.519, 15.26], [8.341, 9.094, 16.968], [7.758, 5.304, 13.895], [9.737, 0.269, 15.383], [3.818, 9.663, 17.018], [3.929, 8.008, 15.936]]}, "structure_after_r2SCAN": {"cell_angstrom": [10.5, 10.5, 30.0], "elements": "O O O Si O O Si Si O O O O O O Si O O Si Si O O O Si O O Si Si Si Si O O O Si Si O O O O O O O O O Si O Si O O O O O O Si Si Si O Si O Si O Si O O Si O Si Si O O O O O O O Hf Hf O O O Hf O O O Hf O Hf Hf O O O O Hf O Hf O O Hf O Hf O Hf O O Hf O Hf O O O O O O Hf O O O O Hf Hf Hf O O O O O Hf O Hf O O O Hf Hf Hf O O Hf O Hf O O O O O O Ce O O Gd Ce Gd O Ce Gd O O Gd O O O O O O O Ce O", "tags": "0101010001001100011110011111000000101000011100110011001110000000111100112121111221111222211111112111122221221222211122112221111212112112212211211111111111111111111111", "positions_angstrom": [[1.491, 1.993, 9.022], [1.966, 4.101, 10.387], [9.067, 2.102, 5.516], [5.5, 7.778, 11.81], [9.126, 8.83, 7.674], [2.25, 5.678, 12.335], [10.117, 4.784, 8.398], [3.852, 3.66, 6.685], [1.049, 8.034, 7.741], [5.12, 8.371, 10.338], [8.272, 7.332, 5.674], [5.706, 0.946, 8.243], [7.517, 2.334, 9.712], [0.259, 10.154, 9.368], [5.2, 6.271, 7.3], [8.322, 10.027, 5.479], [3.523, 3.583, 8.245], [0.654, 1.069, 10.09], [1.743, 4.162, 12.015], [0.268, 3.949, 12.61], [9.104, 9.161, 11.842], [2.605, 4.09, 5.773], [10.39, 8.672, 8.676], [1.634, 0.88, 11.421], [9.138, 6.502, 12.067], [8.727, 3.169, 10.436], [7.642, 9.912, 11.725], [7.768, 5.573, 12.305], [1.323, 4.971, 6.148], [8.034, 4.657, 5.87], [4.728, 7.453, 6.294], [4.507, 6.543, 8.747], [7.152, 0.854, 8.994], [3.943, 8.838, 6.59], [2.621, 7.535, 10.288], [4.949, 4.838, 6.595], [9.679, 4.417, 9.895], [9.481, 3.463, 7.694], [6.614, 1.457, 5.797], [8.233, 0.871, 7.775], [0.058, 4.29, 5.408], [7.336, 10.212, 10.119], [2.765, 3.035, 12.604], [3.914, 7.885, 9.387], [1.112, 4.947, 7.776], [1.286, 8.006, 6.128], [9.846, 1.922, 10.722], [3.705, 2.093, 10.393], [4.82, 10.1, 6.163], [6.773, 6.34, 7.561], [7.93, 4.056, 11.594], [10.112, 7.684, 9.924], [9.26, 3.594, 6.077], [5.319, 1.043, 6.653], [2.707, 2.984, 9.472], [6.494, 8.935, 12.372], [3.093, 1.619, 11.848], [9.29, 6.03, 7.759], [9.034, 8.709, 6.049], [0.013, 8.662, 5.4], [8.076, 6.075, 6.677], [2.578, 8.879, 5.74], [1.52, 6.485, 5.651], [8.101, 0.973, 6.152], [6.414, 6.394, 11.789], [2.482, 7.203, 11.88], [9.968, 7.816, 11.542], [0.98, 7.862, 12.21], [3.565, 8.89, 8.169], [4.25, 2.17, 6.257], [4.197, 0.858, 12.698], [7.698, 0.779, 12.563], [6.854, 5.354, 23.734], [5.426, 7.15, 19.749], [4.142, 5.591, 23.834], [4.666, 8.946, 20.077], [2.987, 6.426, 18.092], [4.658, 2.242, 19.238], [4.142, 4.1, 17.722], [4.259, 1.688, 23.873], [8.166, 0.239, 23.876], [0.067, 8.559, 18.287], [8.379, 5.441, 18.201], [9.397, 9.043, 20.013], [5.698, 0.905, 15.476], [6.924, 7.281, 23.047], [1.36, 3.547, 22.264], [5.22, 7.304, 24.266], [-0.06, 3.471, 23.853], [5.924, 0.071, 20.469], [9.823, 2.004, 17.492], [1.138, 1.572, 16.515], [0.39, 5.701, 18.772], [10.074, 1.561, 19.726], [8.127, 1.418, 21.423], [6.246, 0.964, 17.924], [9.516, 9.061, 23.669], [2.562, 6.757, 20.821], [1.582, 7.367, 19.162], [5.356, 9.109, 18.132], [6.569, 1.77, 19.726], [7.983, 8.039, 24.44], [8.269, 6.164, 21.902], [9.132, 5.09, 23.427], [5.649, 1.937, 22.44], [2.736, 2.809, 18.796], [2.673, 2.097, 22.791], [4.852, 5.378, 22.019], [0.037, 7.403, 20.66], [2.288, 5.003, 23.27], [2.937, -0.02, 24.033], [8.441, 8.994, 21.958], [6.344, 3.859, 22.285], [6.585, 3.739, 20.39], [3.343, 9.614, 21.678], [8.173, 7.551, 19.624], [10.215, 6.75, 23.913], [4.132, 8.918, 23.503], [5.127, 2.444, 16.98], [10.199, 8.99, 16.312], [4.589, 3.638, 24.348], [5.45, -0.002, 23.993], [7.977, 3.278, 23.332], [8.592, 0.316, 19.105], [5.401, 3.562, 15.188], [9.234, 5.843, 20.063], [1.408, 1.38, 18.949], [9.344, 1.783, 23.21], [2.923, 8.999, 18.998], [0.164, 0.333, 23.82], [2.398, 3.799, 20.467], [9.987, 4.171, 17.768], [6.786, 0.098, 22.367], [7.327, 4.465, 15.742], [7.107, 3.1, 17.208], [2.835, 7.331, 23.729], [1.646, 0.201, 22.3], [9.396, 4.521, 15.86], [1.252, 6.808, 22.522], [5.757, 8.752, 22.1], [0.266, 1.944, 21.711], [0.0, 5.072, 21.815], [0.794, 8.777, 22.636], [1.484, 10.04, 16.394], [2.072, 5.437, 15.109], [5.947, 1.908, 13.72], [0.938, 2.248, 14.756], [0.306, 10.303, 20.682], [4.172, 5.419, 19.856], [7.966, 0.806, 16.68], [0.079, 5.575, 14.357], [3.99, 7.58, 12.49], [3.763, 5.76, 16.134], [6.909, 7.428, 17.87], [3.25, 1.55, 16.924], [7.879, 2.507, 14.626], [9.74, 1.854, 13.593], [9.539, 3.522, 19.68], [1.418, 3.509, 17.387], [6.169, 5.95, 16.358], [10.303, 7.555, 15.102], [8.218, 9.091, 16.831], [7.72, 5.288, 13.864], [9.665, 0.276, 15.322], [3.666, 9.584, 16.914], [3.881, 7.944, 15.754]]}, "run_times": ["melt and quench of 2 cells with the learned potential PET-MAD, 64 runs (166 atoms): 2,301 to 6,951 s each on 4 vCPUs (AMD EPYC, Intel Xeon).", "r²SCAN relaxation in VASP, 128 runs (166 atoms): 1,410 to 22,341 s each on 16 vCPUs (AMD EPYC, Intel Xeon).", "HSE06 single point in VASP, 4 runs (166 atoms): 1,555 to 2,785 s each on 16 vCPUs (AMD EPYC, Intel Xeon)."]}